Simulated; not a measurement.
{"material": "amorphous SiO₂/largely crystalline HfO₂ with an oxide layer of 50% Mo and 50% Pr", "family": "dipole layers between amorphous silica and largely crystalline hafnia", "design": {"dopant": "Pr", "codopant": "Mo", "share": 50}, "added_cations_1e14_per_cm2": {"Mo": 3.63, "Pr": 3.63}, "method": "Learned potentials made this structure. NEP89 quenched the two films, and PET-MAD relaxed them, and then, with every mass set to 25 u, melted the middle of the stack at 5000 K, held it at 3200 K for 4.5 ps, cooled it to 1400 K in 9 ps and then to 100 K, and relaxed it. r²SCAN in our DFT code at 500 eV (PAW, Γ point, dipole correction) then relaxed it for up to 12 steps, towards 0.12 eV/Å. Atoms tagged 0 stayed where the potentials put them, and those tagged 2 moved as one body. The undoped stacks' and crystalline oxides' values were calculated beforehand in our DFT code, with the same PAW files. A threshold shift is the vacuum step of a blank, which is the same stack with a layer of HfO₂, less this stack's. The learned potential is poor for open 4f shells, so it melted La in place of Pr, and only the DFT relaxation tells the two apart. There Pr is trivalent, with its 4f electrons held in the core, so their levels are left out of the gap.", "check_against_measurements": "This method missed its check: for six elements, differences between mean shifts were 0.32 V off, where 0.25 was allowed and predicting no change gives 0.44. That supports a large change's direction, and not its size. The other quantities are unchecked. No measured shift was compared for Mo. No measured shift was compared for Pr.", "limits": "There is no silicon channel, gate metal or fixed charge, and the layer was put at the interface by hand. The potentials have no explicit long-range electrostatics. PET-MAD's energies favour large dipoles more than r²SCAN's do, so it probably exaggerates differences between layers. The slab's free faces can set its gap. The melt's height is fixed by an assumed volume for each oxide, which the added thickness mostly repeats.", "note": "This is one small glass. Its step scatters from glass to glass by 0.6 to 1.2 V, depending on the layer, so only the mean of many is a prediction. A state's shares are as our DFT code divides it among the atoms, and another division would give other shares.", "caution": "Some of these results are doubtful; see the notes after them.", "zero_of_the_shifts": "The blank only adds HfO₂ to HfO₂, which should shift nothing, yet its vacuum step lies 0.26 ± 0.05 V from that of the stack with no layer, for an unknown cause. So the zero of these shifts is unsure by about that much, and those from the blank were mostly more negative than the measured ones.", "threshold_shift_of_all_cells_V": {"mean": -0.447, "standard_error": 0.077, "cells": 127, "mean_from_the_stack_with_no_layer": -0.185}, "r2SCAN": {"vacuum_step_hafnia_less_silica_eV": -1.427, "slab_gap_eV": 3.216, "highest_filled_state_shares": {"O": 0.94, "Si": 0.0, "Hf": 0.03, "Mo": 0.0, "Pr": 0.02}, "lowest_empty_state_shares": {"O": 0.4, "Si": 0.01, "Hf": 0.0, "Mo": 0.57, "Pr": 0.01}, "threshold_shift_V": -0.959, "largest_force_left_eV_per_angstrom": 0.113, "dopants": {"Mo": {"effective_coordination_number": 3.83, "oxygen_bond_angstrom": 1.767, "share_of_its_oxygens_on_Si": 0.25, "share_of_its_oxygens_on_Hf": 0.12}, "Pr": {"effective_coordination_number": 6.46, "oxygen_bond_angstrom": 2.451, "share_of_its_oxygens_on_Si": 0.09, "share_of_its_oxygens_on_Hf": 0.7}}, "Si_O_Si_bridges": 45, "oxygens_on_one_Si": 6, "O_O_bonds": 0}, "structure_from_the_learned_potentials": {"cell_angstrom": [10.5, 10.5, 30.0], "elements": "O Si Si Si O O O Si O O O Si Si O Si O Si Si Si O Si O O Si O O O Si Si O O O O O Si O O Si O O Si O O O O Si O O Si O O O O Si O Si O O O Si Si O O Si O O O O O O O O Hf O O Hf O O O O Hf O O Hf Hf O Hf O O O Hf O Hf O O O O O Hf O Hf O O O Hf O O Hf O O Hf Hf O O Hf O O O O Hf Hf O O O O Hf O Hf O O Hf O O O Hf O O O Hf O Hf O O Hf O O Mo Pr O O O O O O O Mo Pr O O O O O Mo O O Pr Pr Mo O O", "tags": "11100011111001000110111001011001110001011000001100101011000001110010000121212211121221122211111221212111221211112122221122111122221211222222112111111111111111111111111111", "positions_angstrom": [[2.157, 5.014, 11.842], [3.606, 4.947, 11.12], [6.674, 7.079, 9.199], [1.159, 3.825, 5.978], [6.919, 7.622, 5.994], [6.469, 1.469, 6.215], [9.944, 4.71, 10.07], [9.596, 4.327, 13.493], [8.355, 9.72, 10.536], [7.975, 1.724, 10.866], [3.903, 9.186, 11.135], [8.874, 3.632, 6.303], [10.361, 4.846, 8.479], [8.153, 8.197, 13.405], [3.841, 4.795, 5.782], [1.033, 4.197, 7.565], [7.846, 0.888, 6.892], [7.363, 0.465, 10.024], [4.098, 10.412, 10.093], [4.77, 3.497, 5.383], [9.089, 5.928, 10.842], [0.168, 1.809, 10.537], [2.794, 8.278, 14.901], [8.081, 8.376, 6.877], [1.217, 0.791, 8.215], [9.014, 5.449, 12.409], [1.856, 8.238, 7.395], [3.946, 7.245, 14.37], [1.233, 0.699, 9.943], [8.982, 2.022, 6.597], [10.392, 9.069, 8.847], [4.427, 3.393, 15.274], [5.989, 7.833, 10.466], [9.698, 7.47, 10.895], [2.26, 1.358, 7.112], [3.602, 4.779, 7.381], [3.718, 9.927, 8.605], [9.428, 1.759, 11.626], [2.317, 4.683, 5.189], [9.533, 2.971, 12.643], [1.753, 5.615, 13.315], [7.567, 8.204, 8.437], [1.594, 2.268, 5.963], [10.159, 4.002, 5.352], [4.715, 6.122, 5.46], [6.066, 3.047, 6.266], [3.911, 6.48, 10.754], [5.699, 0.385, 10.155], [0.318, 7.854, 7.871], [0.245, 6.421, 8.644], [2.814, 0.907, 10.41], [8.157, 9.908, 6.336], [1.075, 7.072, 13.501], [4.162, 3.597, 8.323], [8.091, 9.933, 15.45], [4.649, 7.787, 11.372], [7.372, 3.883, 5.742], [3.384, 2.216, 7.924], [7.768, 0.681, 8.478], [3.17, 9.232, 7.229], [5.41, 7.195, 6.47], [3.81, 3.994, 9.84], [7.681, 6.016, 9.952], [9.839, 9.008, 10.366], [5.585, 6.609, 7.985], [2.811, 0.039, 6.336], [3.207, 5.77, 14.123], [9.612, 7.793, 6.75], [8.996, 4.578, 7.626], [4.389, 8.449, 6.538], [5.712, 3.369, 7.838], [4.739, 7.606, 12.986], [4.33, 0.053, 24.382], [1.951, 7.028, 19.08], [5.802, 0.054, 22.997], [3.159, 10.406, 20.641], [3.037, 8.811, 24.754], [8.322, 7.053, 22.803], [7.338, 0.068, 19.335], [7.264, 8.828, 21.194], [7.952, 0.178, 17.323], [8.325, 3.554, 22.804], [9.796, 8.813, 20.83], [4.33, 3.554, 24.385], [6.914, 5.307, 23.288], [4.322, 5.4, 20.701], [0.65, 5.414, 19.312], [5.797, 7.055, 22.995], [0.231, 1.803, 24.805], [0.23, 8.805, 24.807], [6.073, 1.79, 19.252], [2.057, 10.235, 18.922], [8.471, 3.521, 20.741], [7.074, 1.885, 21.149], [1.829, 5.375, 21.144], [3.076, 0.055, 22.796], [5.478, 8.803, 24.81], [1.872, 8.795, 21.058], [9.582, 3.554, 24.385], [4.748, 0.197, 19.37], [1.663, 5.308, 23.283], [2.341, 1.768, 21.061], [9.686, 1.843, 20.481], [1.873, 3.767, 19.11], [1.667, 1.806, 23.282], [0.546, 7.057, 22.992], [7.205, 7.189, 19.265], [6.917, 1.804, 23.29], [4.638, 3.117, 19.474], [9.722, 10.172, 18.6], [6.008, 8.844, 19.532], [8.576, 7.009, 20.66], [5.802, 3.555, 22.998], [9.894, 7.052, 19.008], [1.666, 8.806, 23.28], [0.551, 0.056, 22.991], [0.228, 5.305, 24.808], [5.475, 5.305, 24.811], [10.09, 4.28, 17.938], [3.111, 3.708, 20.664], [9.58, 7.055, 24.384], [8.328, 0.048, 22.804], [7.228, 5.26, 21.131], [9.176, 1.821, 17.012], [1.918, 2.139, 16.411], [8.756, 0.024, 20.732], [3.074, 3.556, 22.801], [9.584, 0.052, 24.384], [8.288, 5.307, 24.758], [8.291, 1.806, 24.759], [0.608, 8.706, 19.187], [3.034, 5.31, 24.754], [4.465, 8.784, 21.0], [9.715, 5.139, 20.693], [6.915, 8.804, 23.288], [3.07, 7.064, 22.798], [0.549, 3.557, 22.992], [3.038, 1.807, 24.753], [4.327, 7.056, 24.383], [5.478, 1.804, 24.81], [3.31, 7.113, 20.633], [6.704, 10.464, 13.081], [8.288, 8.804, 24.761], [8.542, 3.768, 16.873], [6.552, 1.581, 17.344], [0.676, 4.568, 13.883], [0.725, 8.111, 15.154], [3.697, 8.9, 17.086], [4.117, 0.428, 15.941], [4.948, 7.314, 15.633], [4.559, 7.478, 18.863], [4.674, 4.3, 12.178], [9.433, 0.455, 12.646], [1.221, 8.561, 16.911], [6.59, 2.826, 13.61], [5.449, 4.036, 13.831], [5.876, 5.31, 18.946], [6.48, 9.067, 17.446], [0.649, 9.906, 10.843], [7.511, 3.424, 18.974], [9.842, 7.146, 15.638], [0.066, 9.537, 14.518], [8.21, 9.918, 13.611], [6.316, 5.46, 14.225], [8.866, 4.22, 14.931], [7.327, 7.264, 15.801], [0.623, 1.812, 18.408], [3.289, 1.865, 15.354], [2.745, 1.592, 13.778], [7.204, 5.283, 16.967]]}, "structure_after_r2SCAN": {"cell_angstrom": [10.5, 10.5, 30.0], "elements": "O Si Si Si O O O Si O O O Si Si O Si O Si Si Si O Si O O Si O O O Si Si O O O O O Si O O Si O O Si O O O O Si O O Si O O O O Si O Si O O O Si Si O O Si O O O O O O O O Hf O O Hf O O O O Hf O O Hf Hf O Hf O O O Hf O Hf O O O O O Hf O Hf O O O Hf O O Hf O O Hf Hf O O Hf O O O O Hf Hf O O O O Hf O Hf O O Hf O O O Hf O O O Hf O Hf O O Hf O O Mo Pr O O O O O O O Mo Pr O O O O O Mo O O Pr Pr Mo O O", "tags": "11100011111001000110111001011001110001011000001100101011000001110010000121212211121221122211111221212111221211112122221122111122221211222222112111111111111111111111111111", "positions_angstrom": [[2.207, 5.02, 11.826], [3.612, 5.052, 11.036], [6.672, 7.08, 9.182], [1.159, 3.825, 5.978], [6.919, 7.622, 5.994], [6.469, 1.469, 6.215], [9.941, 4.73, 10.066], [9.656, 4.406, 13.412], [8.339, 9.784, 10.563], [7.99, 1.847, 10.758], [3.906, 9.257, 11.124], [8.874, 3.632, 6.303], [10.361, 4.846, 8.479], [8.067, 8.31, 13.274], [3.841, 4.795, 5.782], [1.033, 4.197, 7.565], [7.846, 0.888, 6.892], [7.351, 0.539, 10.017], [4.096, 10.47, 10.075], [4.77, 3.497, 5.383], [9.095, 5.975, 10.81], [0.176, 1.873, 10.411], [2.878, 8.369, 14.722], [8.081, 8.376, 6.877], [1.217, 0.791, 8.215], [9.037, 5.538, 12.378], [1.856, 8.238, 7.395], [4.005, 7.279, 14.275], [1.24, 0.733, 9.919], [8.982, 2.022, 6.597], [10.392, 9.069, 8.847], [4.841, 3.474, 15.032], [5.96, 7.843, 10.417], [9.676, 7.523, 10.863], [2.26, 1.358, 7.112], [3.602, 4.779, 7.381], [3.718, 9.927, 8.605], [9.452, 1.899, 11.501], [2.317, 4.683, 5.189], [9.696, 3.101, 12.49], [1.809, 5.679, 13.271], [7.567, 8.204, 8.437], [1.594, 2.268, 5.963], [10.159, 4.002, 5.352], [4.715, 6.122, 5.46], [6.066, 3.047, 6.266], [3.776, 6.593, 10.586], [5.693, 0.455, 10.124], [0.318, 7.854, 7.871], [0.245, 6.421, 8.644], [2.813, 0.958, 10.382], [8.157, 9.908, 6.336], [1.171, 7.164, 13.318], [4.162, 3.597, 8.323], [8.221, 10.228, 15.141], [4.595, 7.822, 11.271], [7.372, 3.883, 5.742], [3.384, 2.216, 7.924], [7.768, 0.681, 8.478], [3.17, 9.232, 7.229], [5.41, 7.195, 6.47], [3.801, 4.011, 9.826], [7.678, 6.027, 9.939], [9.832, 9.059, 10.357], [5.585, 6.609, 7.985], [2.811, 0.039, 6.336], [3.228, 5.818, 14.13], [9.612, 7.793, 6.75], [8.996, 4.578, 7.626], [4.389, 8.449, 6.538], [5.712, 3.369, 7.838], [4.74, 7.561, 12.856], [4.604, 0.387, 24.004], [2.214, 7.335, 18.683], [6.076, 0.388, 22.62], [3.415, 10.73, 20.26], [3.311, 9.144, 24.377], [8.596, 7.386, 22.425], [7.583, 0.41, 18.956], [7.519, 9.176, 20.814], [8.284, 0.487, 16.996], [8.6, 3.887, 22.426], [10.049, 9.122, 20.492], [4.604, 3.887, 24.007], [7.188, 5.64, 22.911], [4.545, 5.722, 20.416], [0.878, 5.696, 18.972], [6.071, 7.388, 22.617], [0.505, 2.137, 24.428], [0.504, 9.138, 24.43], [6.346, 2.129, 18.938], [2.33, 10.513, 18.534], [8.825, 3.856, 20.382], [7.352, 2.194, 20.788], [2.068, 5.695, 20.757], [3.351, 0.388, 22.419], [5.752, 9.136, 24.433], [2.128, 9.115, 20.688], [9.856, 3.887, 24.008], [5.007, 0.56, 19.018], [1.938, 5.642, 22.906], [2.582, 2.094, 20.665], [9.957, 2.154, 20.115], [2.157, 4.112, 18.696], [1.941, 2.139, 22.904], [0.82, 7.391, 22.615], [7.492, 7.547, 18.874], [7.191, 2.137, 22.913], [4.91, 3.451, 19.145], [9.96, 10.466, 18.292], [6.259, 9.177, 19.155], [8.835, 7.342, 20.3], [6.076, 3.888, 22.62], [10.152, 7.342, 18.664], [1.94, 9.14, 22.903], [0.825, 0.389, 22.614], [0.502, 5.639, 24.43], [5.749, 5.639, 24.433], [10.142, 4.388, 17.89], [3.357, 4.029, 20.28], [9.854, 7.388, 24.007], [8.602, 0.381, 22.427], [7.502, 5.613, 20.764], [9.576, 2.009, 16.646], [2.246, 2.379, 16.083], [9.009, 0.336, 20.362], [3.349, 3.89, 22.423], [9.859, 0.385, 24.006], [8.562, 5.64, 24.381], [8.565, 2.14, 24.382], [0.848, 9.003, 18.837], [3.309, 5.644, 24.376], [4.711, 9.121, 20.625], [10.0, 5.506, 20.432], [7.189, 9.138, 22.91], [3.344, 7.397, 22.421], [0.823, 3.89, 22.615], [3.312, 2.141, 24.376], [4.601, 7.39, 24.005], [5.752, 2.137, 24.433], [3.555, 7.435, 20.262], [6.608, 10.611, 12.874], [8.562, 9.137, 24.383], [8.56, 3.837, 16.73], [7.029, 2.096, 17.002], [0.704, 4.694, 13.877], [0.808, 8.275, 14.906], [3.771, 9.077, 16.818], [4.339, 0.529, 15.631], [5.036, 7.414, 15.499], [4.826, 7.763, 18.542], [4.806, 4.602, 12.047], [9.419, 0.612, 12.524], [1.306, 8.848, 16.635], [6.918, 3.102, 13.144], [5.754, 4.227, 13.576], [6.148, 5.641, 18.738], [6.707, 9.398, 17.108], [0.64, 9.959, 10.827], [7.69, 3.767, 18.751], [9.923, 7.334, 15.438], [0.187, 9.666, 14.19], [8.133, 10.052, 13.343], [6.554, 5.662, 14.038], [8.88, 4.23, 14.796], [7.439, 7.493, 15.641], [0.916, 2.127, 18.06], [3.614, 2.025, 15.051], [3.09, 1.826, 13.458], [7.362, 5.483, 16.723]]}, "notes_on_the_results": {"known_limit": "Where our DFT code holds a lanthanide's 4f shell in the core, it uses pslibrary's PAW files with an added f projector. That projector was set by agreement with VASP, so a repeat in VASP isn't wholly independent. "}, "run_times": ["melt and quench of 2 cells with the learned potential PET-MAD, 64 runs (170 atoms): 4,188 to 8,327 s each on 4 vCPUs (AMD EPYC).", "r²SCAN relaxation in our DFT code, 128 runs (170 atoms): 178 to 1,289 s each on 16 vCPUs (AMD EPYC, Intel Xeon).", "HSE06 single point in our DFT code, 4 runs (170 atoms): 519 to 1,327 s each on 16 vCPUs (AMD EPYC, Intel Xeon)."]}